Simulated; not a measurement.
{"formula": "TlFeS2", "space_group": "C2/m", "property": "Bader charges", "method": {"name": "r²SCAN, with Bader's analysis of the density", "program": "our DFT code", "known_error": "In our tests on over 100 crystals, our DFT code's and VASP's mean charges of an element differed by 0.01 e in the median, and by about 0.3 e at most, in perchlorates, where our DFT code's match a calculation with all the electrons."}, "notes": ["A Bader charge is not an oxidation state: in a salt it's usually smaller, and in an alloy it also counts how the atoms share the space.", "Our own script averages the atoms' charges, and gives any maximum of the density on a bond between two like atoms of a non-metal or metalloid to those atoms.", "The values leave out spin–orbit coupling.", "The remaining notes are on the crystal's structure and ground state.", "r²SCAN can choose the wrong magnetic order, or give one to a crystal that really has none."], "caution": "The crystal's structure or ground state is in some doubt; see the notes after the results.", "values": {"mean_charges_e": {"Tl": 0.67, "Fe": 1.08, "S": -0.88}, "mean_basin_volumes_Å3": {"Tl": 30.4, "Fe": 11.2, "S": 28.3}}, "structure": {"cell": {"a": 11.929, "b": 5.364, "c": 6.953, "beta": 118.03}, "sites": [["Tl", "4i", 0.1777, 0, 0.6458], ["Fe", "4g", 0, 0.2498, 0], ["S", "4i", 0.166, 0, 0.0832], ["S", "4i", 0.4619, 0, 0.7215]], "relaxed_in": "r²SCAN", "starting_structure": "a measured one from the Crystallography Open Database"}, "ground_state": {"method": "r²SCAN", "program": "our DFT code", "energy_above_hull_meV_per_atom": 0, "magnetic_order": "antiferromagnetic"}, "notes_on_the_results": {"notes": ["The remaining notes are on the crystal's structure and ground state.", "Without a U, the gap in r²SCAN of a compound with moments on an open d shell can be several times too narrow."]}, "run_times": {"this_property": ["Our DFT code, r²SCAN single point with Bader charges (16 atoms, 98 k-points, spin-polarised): 19 s on 16 vCPUs (AMD EPYC)."]}}